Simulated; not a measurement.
{"formula": "Er2Si2O7", "space_group": "C2/m", "property": "Seebeck coefficient against doping and temperature", "of": {"carriers": "electrons"}, "method": {"name": "Boltzmann equation at a constant relaxation time, on HSE06's bands without spin–orbit coupling, as our own script fitted them to its levels and r²SCAN's", "program": "Our DFT code and BoltzTraP2 26.3.1", "known_error": "In our only tests with gaps over 1 eV in r²SCAN, on three oxides and TiCoSb, whose gaps reach 2.2 eV, it fell short of all 14 measured coefficients, typically by a third. Those tests were with spin–orbit coupling."}, "notes": ["BoltzTraP2 interpolated the bands from 206 k-points that symmetry leaves distinct, and misses further points near the edges by about 1 meV.", "Each mass is that of one parabolic band with as many electrons and the same conductivity or Seebeck coefficient.", "The values without an axis are for grains of all orientations side by side. In so low a symmetry the axes are the conductivity's principal ones, which are found anew at each doping and temperature.", "While one sign of carrier conducts, the coefficient depends on how the relaxation time changes with energy, and not on its length. The second set of values has scattering in proportion to the density of states, which in doped crystals missed measurements by more, nearly always falling short, and sometimes had the wrong sign.", "The highest power factor is sought among the dopings of 10¹⁷ to 10²¹ per cm³ that give the coefficient the carriers' own sign, and leave the Fermi level within 0.5 eV of the gap.", "Doping only moves the Fermi level in the static crystal's bands, which is crude at 10²¹ per cm³. Phonon drag and polarons are left out, and whether the crystal can be so doped or so heated isn't calculated.", "The remaining notes are on the crystal's structure and ground state.", "Er is calculated as trivalent, with its 4f electrons held in the core, so their moment and levels are left out. Its PAW file is pslibrary's, regenerated with an added f projector that was set by agreement with VASP.", "The gap in r²SCAN is usually too narrow, but the 4f levels that are left out, above all Pr's and Tb's, can really lie inside a wide gap, and make the real one narrower still."], "caution": "Some of these results are doubtful; see the notes after them.", "structure": {"cell": {"a": 6.809, "b": 8.89, "c": 4.724, "beta": 101.92}, "sites": [["Er", "4g", 0, 0.3069, 0], ["Si", "4i", 0.2195, 0, 0.4122], ["O", "2c", 0, 0, 0.5], ["O", "4i", 0.3826, 0, 0.7155], ["O", "8j", 0.2366, 0.1505, 0.2209]], "relaxed_in": "r²SCAN", "starting_structure": "a calculated one from the Materials Project"}, "values": {"net_doping_per_cm3": [1e+18, 1e+19, 1e+20, 1e+21], "seebeck_coefficient_microvolt_per_K": {"300 K": [-401, -211, -68, null], "600 K": [-492, -296, -123, null], "900 K": [-546, -349, -165, null]}, "seebeck_coefficient_with_scattering_by_density_of_states_microvolt_per_K": {"300 K": [-352, -168, -43, null], "600 K": [-442, -248, -85, null], "900 K": [-494, -298, -120, null]}, "seebeck_coefficient_by_axis_microvolt_per_K": {"best conducting": {"300 K": [-401, -211, -67, null], "600 K": [-492, -296, -123, null], "900 K": [-546, -349, -166, null]}, "second": {"300 K": [-401, -211, -68, null], "600 K": [-493, -297, -124, null], "900 K": [-547, -350, -167, null]}, "third": {"300 K": [-401, -210, -67, null], "600 K": [-491, -295, -122, null], "900 K": [-544, -347, -163, null]}}, "conductivity_over_relaxation_time_1e18_per_ohm_m_s": {"300 K": [0.057, 0.56, 5.4, null], "600 K": [0.055, 0.54, 5.2, null], "900 K": [0.053, 0.53, 5.1, null]}, "conductivity_over_relaxation_time_by_axis_1e18_per_ohm_m_s": {"best conducting": {"300 K": [0.06, 0.6, 5.7, null], "600 K": [0.058, 0.58, 5.6, null], "900 K": [0.056, 0.56, 5.4, null]}, "second": {"300 K": [0.056, 0.56, 5.3, null], "600 K": [0.054, 0.54, 5.3, null], "900 K": [0.053, 0.53, 5.1, null]}, "third": {"300 K": [0.054, 0.53, 5.1, null], "600 K": [0.052, 0.51, 4.9, null], "900 K": [0.05, 0.49, 4.8, null]}}, "fermi_level_above_the_conduction_band_bottom_eV": {"300 K": [-0.06, 0.01, 0.15, null], "600 K": [-0.17, -0.04, 0.14, null], "900 K": [-0.3, -0.12, 0.11, null]}, "conductivity_mass_in_electron_masses": {"300 K": [0.5, 0.5, 0.53, null], "600 K": [0.52, 0.52, 0.54, null], "900 K": [0.53, 0.53, 0.55, null]}, "seebeck_mass_in_electron_masses": {"300 K": [0.49, 0.49, 0.5, null], "600 K": [0.49, 0.49, 0.5, null], "900 K": [0.5, 0.5, 0.51, null]}, "highest_power_factor_over_relaxation_time_1e10_W_per_m_K2_s": {"300 K": 2.9, "600 K": 8.0, "900 K": 14}, "doping_at_that_power_factor_per_cm3": {"300 K": 3e+19, "600 K": 8e+19, "900 K": 2e+20}, "seebeck_coefficient_at_that_power_factor_microvolt_per_K": {"300 K": -131, "600 K": -135, "900 K": -137}, "gap_of_these_bands_eV": 6.59}, "ground_state": {"method": "r²SCAN", "program": "our DFT code", "energy_above_hull_meV_per_atom": 0, "magnetic_order_without_4f_moments": "none"}, "notes_on_the_results": {"notes": ["The bands are r²SCAN's, corrected by a fit to HSE06's own levels at 62 k-points. Near the edges the fit misses a point that is left out of it by about 2 meV, on average.", "The bands have a gap of 6.59 eV, against a gap of 5.44 eV in r²SCAN. The 4f electrons of Er are held in the core. That leaves out their moments, which would scatter the carriers, and their levels, which may lie in the gap and trap them.", "Within 0.3 eV of their bottom, the conduction bands have minima at Γ (one valley).", "These bands leave out spin–orbit coupling, which our DFT code can't give with the PAW files that we made to hold 4f in the core. It would change the coefficient wherever it splits or moves a band's edge. In VASP's r²SCAN, the bands have a gap of 5.45 eV with it, and a gap of 5.45 eV without.", "A null Seebeck coefficient at one doping is where the Fermi level would lie over 0.5 eV beyond the gap, which wasn't calculated."]}, "run_times": {"this_property": ["Our DFT code, r²SCAN single point with band energies, 5 runs (11 atoms, 75 k-points): from 7 s (bands at 40 k-points) to 21 s (bands at 89 k-points) on 4 vCPUs, summing to 73 s.", "Gaussian-process model of a hybrid's correction to the bands, 3 runs: 1 s each on 4 vCPUs (AMD EPYC), summing to 3 s.", "Our DFT code, HSE06 single point with band energies, 2 runs (11 atoms, 36 k-points, light settings): 1.9 min (bands at 28 k-points) and 2.0 min (bands at 20 k-points) on 16 vCPUs (Intel Xeon).", "BoltzTraP2, band interpolation and Boltzmann transport (11 atoms, 9 bands, 206 irreducible k-points): 4 s on 4 vCPUs (AMD EPYC).", "BoltzTraP2, band interpolation and search for valleys (11 atoms, 9 bands, 206 irreducible k-points): 2 s on 4 vCPUs (AMD EPYC).", "Together these used 67 vCPU-minutes."]}}